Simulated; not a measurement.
{"formula": "AgCrP2S6", "space_group": "P2/c", "property": "one free layer's structure and bands, and the energy to peel it off the crystal", "method": {"name": "r²SCAN+rVV10, with HSE06 for the gap that is marked so", "program": "dft", "known_error": "Layers with moments or a Hubbard U are all but untested against measurement, and in our tests of r²SCAN+rVV10 on others its exfoliation energies lay within the wide scatter of measurements for three crystals and 35% under the one measurement for a fourth, the gaps of 11 monolayers were on average a fifth narrower than tunnelling spectra give on a substrate (which itself narrows them), and the ionisation energies of three dichalcogenides were within 0.15 eV of the usual values on a substrate, so that with the narrow gaps their affinities came out 0.4 to 0.6 eV too large, while wide-gap BN's ionisation energy was 1.5 eV too small. Those tests were all without HSE06."}, "notes": ["The gap is called direct or indirect in the zone of the layer's magnetic cell.", "X lies along the layer's a, and Y along its b.", "Here k is in the reciprocal vectors of the layer's cell.", "The layer's values leave out spin–orbit coupling.", "The free layer keeps the order of spins that it has within the crystal, and no other was tried.", "The shortest contact between the crystal's layers is S–S.", "The layer was relaxed with about 14 Å of vacuum between its images, keeping its symmetry, and wasn't tested for distortions or unstable vibrations. Its cell is converged to about 0.3% by its stress, with any steps made between relaxations in fixed cells.", "The space group and the ground state are the bulk crystal's, as are the sizes of the errors in the later notes, though their warnings about the method hold for the layer too.", "The remaining notes are on the crystal's structure and ground state.", "Without a U, the gap in r²SCAN+rVV10 of a compound with moments on an open d shell can be several times too narrow.", "r²SCAN+rVV10 can choose the wrong magnetic order, or give one to a crystal that really has none."], "caution": "Some of these results are doubtful; see the notes after them.", "values": {"exfoliation_energy_meV_per_Å2": 16.5, "exfoliation_energy_meV_per_atom": 51, "layer_band_gap_eV": 1.69, "layer_gap_is_direct": null, "layer_least_direct_gap_eV": 1.7, "layer_least_direct_gap_at": "a point 0.7 of the way from Γ to X", "layer_band_gap_hse06_eV": 2.47, "layer_ionisation_energy_eV": 6.28, "layer_electron_affinity_eV": 4.59, "layer_magnetic_order": "antiferromagnetic", "layer_thickness_between_outermost_nuclei_Å": 3.75, "layer_strain_when_freed_percent": {"least": -0.3, "greatest": 0.2}, "layer_spacing_in_the_crystal_Å": 6.51, "shortest_contact_between_layers_Å": 3.6}, "structure": {"free_layer": {"layer_group_in_its_standard_setting": "p2/b11", "cell": {"a": 5.888, "b": 21.132, "gamma": 90.0}, "columns": ["element", "x", "y", "height_Å", "moment_within_its_sphere_μB"], "atoms": [["Ag", 0.25, 0.4692, 0.0, 0.0], ["Ag", 0.25, 0.9692, 0.0, 0.0], ["Ag", 0.75, 0.0308, 0.0, 0.0], ["Ag", 0.75, 0.5308, 0.0, 0.0], ["Cr", 0.25, 0.2897, 0.0, -2.71], ["Cr", 0.25, 0.7897, 0.0, 2.71], ["Cr", 0.75, 0.2103, 0.0, 2.71], ["Cr", 0.75, 0.7103, 0.0, -2.71], ["P", 0.2434, 0.1264, -1.103, 0.01], ["P", 0.2434, 0.6264, -1.103, -0.01], ["P", 0.7434, 0.3736, -1.103, -0.01], ["P", 0.7434, 0.8736, -1.103, 0.01], ["P", 0.2566, 0.1264, 1.103, 0.01], ["P", 0.2566, 0.6264, 1.103, -0.01], ["P", 0.7565, 0.3736, 1.103, -0.01], ["P", 0.7565, 0.8736, 1.103, 0.01], ["S", 0.3935, 0.0518, -1.873, 0.0], ["S", 0.3935, 0.5518, -1.873, 0.0], ["S", 0.8935, 0.4482, -1.873, 0.0], ["S", 0.8935, 0.9482, -1.873, 0.0], ["S", 0.4085, 0.366, -1.549, 0.02], ["S", 0.4085, 0.866, -1.549, -0.02], ["S", 0.9085, 0.134, -1.549, -0.02], ["S", 0.9085, 0.634, -1.549, 0.02], ["S", 0.419, 0.2116, -1.475, 0.0], ["S", 0.419, 0.7116, -1.475, 0.0], ["S", 0.919, 0.2884, -1.475, 0.0], ["S", 0.919, 0.7884, -1.475, 0.0], ["S", 0.081, 0.2116, 1.475, 0.0], ["S", 0.081, 0.7116, 1.475, 0.0], ["S", 0.581, 0.2884, 1.475, 0.0], ["S", 0.581, 0.7884, 1.475, 0.0], ["S", 0.0915, 0.366, 1.549, 0.02], ["S", 0.0915, 0.866, 1.549, -0.02], ["S", 0.5915, 0.134, 1.549, -0.02], ["S", 0.5915, 0.634, 1.549, 0.02], ["S", 0.1065, 0.0518, 1.873, 0.0], ["S", 0.1065, 0.5518, 1.873, 0.0], ["S", 0.6065, 0.4482, 1.873, 0.0], ["S", 0.6065, 0.9482, 1.873, 0.0]], "relaxed_in": "r²SCAN+rVV10"}, "bulk_crystal": {"cell": {"a": 6.763, "b": 10.6, "c": 5.877, "beta": 105.82}, "sites": [["Ag", "2e", 0, 0.0626, 0.25], ["Cr", "2e", 0, 0.4217, 0.25], ["P", "4g", 0.1695, 0.2536, 0.797], ["S", "4g", 0.2282, 0.4232, 0.9913], ["S", "4g", 0.2375, 0.2696, 0.4825], ["S", "4g", 0.2847, 0.1033, 0.9818]], "relaxed_in": "r²SCAN+rVV10", "starting_structure": "a measured one from the Crystallography Open Database"}}, "ground_state": {"method": "r²SCAN+rVV10", "program": "dft", "energy_above_hull_meV_per_atom": 0, "magnetic_order": "antiferromagnetic"}, "notes_on_the_results": {"notes": ["The layer's gap comes out indirect, with its valence top at a point 0.8 of the way from Γ to X and its conduction bottom at a point near k = (0.29, 0.5), but by under 0.1 eV, too little for the method to settle.", "In HSE06, by the DFT code, at the same positions and without spin–orbit coupling, the layer's gap is 2.47 eV. The crystal's gap in HSE06 is 2.23 eV.", "The cell given is the layer's magnetic one, with 2 times the area of its chemical cell."]}, "run_times": {"this_property": ["r²SCAN+rVV10 single point, 11 runs (40 atoms, spin-polarised): from 41 s (40 k-points) to 87 s (8 k-points, cell with vacuum) on 16 vCPUs, summing to 11 min.", "r²SCAN+rVV10 relaxation in a fixed cell, 4 runs (40 atoms, 8 k-points, spin-polarised, cell with vacuum): from 3.6 min (5 steps) to 5.5 min (4 steps) on 16 vCPUs (AMD EPYC), summing to 18 min.", "r²SCAN+rVV10 single point with band energies, 2 runs (40 atoms, 8 k-points, bands at 44 k-points, spin-polarised, cell with vacuum): 3.9 to 4.1 min each on 16 vCPUs (AMD EPYC).", "HSE06 single point with band energies, 2 runs (40 atoms, spin-polarised): 9.2 min (10 k-points, bands at 6 k-points) and 61 min (3 k-points, bands at 4 k-points, cell with vacuum) on 32 vCPUs (AMD EPYC).", "Together these used 48 vCPU-hours."]}}